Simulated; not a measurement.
{"formula": "GaAl3Sb4", "space_group": "P-43m", "property": "point defect", "of": {"defect": "interstitial Sb"}, "method": {"name": "HSE06 supercell at one k-point, with the atoms held where r²SCAN+rVV10 left them after a search in PBEsol, and corrected for its size", "program": "VASP 6.6.1, with our DFT code for the band gap and the permittivities, and pydefect 0.10.1 for the correction", "known_error": "This sort of defect wasn't checked systematically, but donors' levels deeper than 0.1 eV were 0.3 eV from measured ones on average, and anion vacancies' 0.5 eV."}, "notes": ["Charges from +3 to −3 were calculated, in a supercell of 48 atoms whose images lie 10.6 Å apart. There, at one mean-value k-point, away from Γ, VASP relaxed 24 defect structures with PBEsol, and then, with r²SCAN+rVV10, the best at each charge that the defect held. A relaxation stops, often at its first step in the second functional, once it is predicted to gain under 4 meV more in the first or 8 meV in the second, and that gain is counted. One that runs out of steps may have up to 50 meV left. The size correction (after Kumagai and Oba) uses a static permittivity of 12.5.", "Only its likeliest places were calculated, so a lower one may have been missed. Only the nearest neighbours are listed, so longer bonds may be left out.", "The remaining notes are on the crystal's structure and ground state.", "Without spin–orbit coupling, a narrow gap in r²SCAN+rVV10 of a compound of Sb, Te, Hg or Tl can be too wide as well as too narrow.", "With spin–orbit coupling a gap in r²SCAN+rVV10 is usually too narrow, so it needn't be nearer the real one than the gap without."], "caution": "Some of these results are doubtful; see the notes after them.", "values": {"host_band_gap_eV": 1.12, "stable_charges": [1, -1], "further_charges_may_be_stable": true, "transition_levels": [{"charges": "+1/-1", "above_valence_band_eV": 0.83, "below_conduction_band_eV": 0.29}]}, "structure": {"cell": {"a": 6.146}, "sites": [["Ga", "1a", 0, 0, 0], ["Al", "3c", 0, 0.5, 0.5], ["Sb", "4e", 0.2494, 0.2494, 0.2494]], "relaxed_in": "r²SCAN+rVV10", "starting_structure": "an ordered model of a disordered alloy, made by putting other elements into a structure from the Materials Project or the Crystallography Open Database and relaxing it with the learned potential PET-OMat"}, "ground_state": {"method": "r²SCAN+rVV10", "program": "our DFT code", "energy_above_hull_meV_per_atom": 2, "magnetic_order": "none"}, "notes_on_the_results": {"notes": ["VASP then ran HSE06 on five of the defect's structures and on the perfect cell, with the atoms held. Those are the states that were stable in r²SCAN or might become so, and the hybrid hasn't tested any other charge. The valence-band top is the perfect cell's highest level, moved by r²SCAN's step from its k-point to the true top, and the gap of 1.1 eV is HSE06's by our DFT code. These values leave out spin–orbit coupling, which narrows the ground state's gap by 0.21 eV.", "As the Fermi level rises through the gap, the defect's charge goes from +1 to −1. (+1/−1) lies 0.83 eV above the valence-band top and 0.29 eV below the conduction-band bottom. It takes more than one electron at once, but there the charge 0 lies 0.05 eV higher, so near that a negative U isn't shown.", "Counting from the valence-band top, the study from r²SCAN+rVV10's energies, in the same gap, has (+1/0) at 0.70 eV; (0/−1) at 0.73 eV.", "At a charge of −1, it has 1 Ga at 2.55 Å, 2 Al at 2.74 to 2.77 Å and 1 Sb at 2.84 Å, and one Sb atom has moved 1.5 Å away from it. At a charge of +1, it has 1 Ga at 2.53 Å and 2 Sb at 2.80 Å, and one Ga atom has moved 1.1 Å away from it.", "Not every starting structure settled in the search for a distortion that traps an electron at a charge of +1, so a lower state at a charge of 0 may have been missed."]}, "run_times": {"this_property": ["Our DFT code, r²SCAN single point, 2 runs (8 atoms): 5 s (54 k-points) and 8 s (256 k-points) on 4 vCPUs (AMD EPYC).", "Our DFT code, r²SCAN single point with band energies, 3 runs (8 atoms, 5×5×5 k-mesh): from 6 s (bands at 4 k-points) to 11 s (bands at 36 k-points) on 4 vCPUs (AMD EPYC), summing to 23 s.", "Our DFT code, HSE06 single point (8 atoms, 54 k-points): 17 s on 16 vCPUs (AMD EPYC).", "Our DFT code, r²SCAN DFPT Γ-point phonons, permittivity and Born charges with their ground state (8 atoms, 5×5×5 k-mesh, 7×7×7 k-mesh for the density and further k-points of its own for the field's response): 27 s on 16 vCPUs (AMD EPYC).", "pydefect, finite-size charge corrections, 32 runs: 2 to 3 s each on 4 vCPUs, summing to 80 s.", "Its runs, timed or not, include those on the perfect crystal, and the semilocal search for the defect's structures."]}}